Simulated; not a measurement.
{"formula": "SrZnAs2O7", "space_group": "P2_1/c", "property": "electronic permittivity and Born charges", "method": {"name": "HSE06 perturbation theory, with the ions held, on the structure from r²SCAN", "program": "dft", "known_error": "In our tests of HSE06 on 19 crystals without moments, the electronic permittivity was typically 2% from the measured one, and at worst 35% too low."}, "notes": ["The indices and the reflectance, at normal incidence, hold well below the gap and above the vibrations, and the polarisability is by Clausius and Mossotti's relation. A single permittivity is a mean over directions, and the single index and the reflectance follow from the mean electronic permittivity. The principal indices are listed lowest first, and the birefringence is their spread.", "Tensors have x along a and y in the plane of a and b, and a Born tensor is that of the atom at its site's listed position, with a row for each direction of the field. An element's sites are numbered in the structure's order.", "The structure's stability wasn't tested in HSE06.", "The remaining notes are on the crystal's structure and ground state.", "The gap in r²SCAN is typically 20 to 30% too narrow, by our tests."], "values": {"electronic_permittivity": 2.95, "refractive_index": 1.72, "principal_refractive_indices": [1.707, 1.72, 1.723], "birefringence": 0.016, "reflectance_below_the_gap": 0.07, "electronic_polarisability_Å3_per_formula_unit": 14.2, "electronic_permittivity_tensor": [[2.95, 0, -0.01], [0, 2.97, 0], [-0.01, 0, 2.92]], "born_charges_e": [{"site": "Sr", "mean": 2.62, "tensor": [[2.83, 0.11, 0.03], [-0.11, 2.5, -0.05], [-0.06, 0.08, 2.53]]}, {"site": "Zn", "mean": 2.34, "tensor": [[2.27, 0.02, -0.33], [0.29, 2.46, 0.1], [0.02, 0.19, 2.29]]}, {"site": "As1", "mean": 3.51, "tensor": [[3.41, -0.11, 0.14], [0.06, 3.79, -0.24], [-0.34, 0.7, 3.32]]}, {"site": "As2", "mean": 3.44, "tensor": [[3.09, 0.01, -0.05], [-0.1, 3.72, -0.68], [0.06, 0.07, 3.52]]}, {"site": "O1", "mean": -1.71, "tensor": [[-1.92, -0.07, -0.43], [-0.19, -1.23, 0.03], [-0.53, -0.05, -1.97]]}, {"site": "O2", "mean": -1.63, "tensor": [[-2.02, 0.05, 0.35], [-0.02, -1.61, 0.11], [0.34, -0.02, -1.27]]}, {"site": "O3", "mean": -1.71, "tensor": [[-1.53, -0.17, 0.41], [-0.25, -1.91, 0.38], [0.44, 0.16, -1.68]]}, {"site": "O4", "mean": -1.76, "tensor": [[-1.7, 0.32, -0.27], [0.27, -1.66, 0.16], [-0.34, 0.24, -1.92]]}, {"site": "O5", "mean": -1.74, "tensor": [[-0.94, -0.15, 0.1], [-0.21, -2.31, 0.9], [0.18, 0.99, -1.97]]}, {"site": "O6", "mean": -1.66, "tensor": [[-2.12, -0.24, 0.1], [-0.19, -1.32, -0.07], [0.3, 0.14, -1.54]]}, {"site": "O7", "mean": -1.69, "tensor": [[-1.36, 0.1, -0.05], [0.11, -2.42, -0.18], [-0.09, -0.33, -1.31]]}]}, "structure": {"cell": {"a": 5.528, "b": 8.341, "c": 14.142, "beta": 111.89}, "sites": [["Sr", "4e", 0.0098, 0.17, 0.2185], ["Zn", "4e", 0.2719, 0.6437, 0.6099], ["As", "4e", 0.3417, 0.1941, 0.0142], ["As", "4e", 0.4166, 0.0233, 0.6616], ["O", "4e", 0.0979, 0.1725, 0.9009], ["O", "4e", 0.1737, 0.0463, 0.7023], ["O", "4e", 0.279, 0.0984, 0.1076], ["O", "4e", 0.3086, 0.6178, 0.7661], ["O", "4e", 0.3172, 0.1005, 0.5376], ["O", "4e", 0.3516, 0.6551, 0.4757], ["O", "4e", 0.4984, 0.1669, 0.3472]], "relaxed_in": "r²SCAN", "starting_structure": "a calculated one from the Materials Cloud three-dimensional crystals database, as copied in the data set Massive Atomic Diversity"}, "ground_state": {"method": "r²SCAN", "program": "dft", "energy_above_hull_meV_per_atom": 0, "magnetic_order": "none"}, "run_times": {"this_property": ["HSE06 single point (44 atoms, 6 k-points): 28 s on 16 vCPUs (AMD EPYC).", "HSE06 DFPT permittivity and Born charges with their ground state (44 atoms, 6 k-points, further k-points of its own for the field's response): 2.9 min on 32 vCPUs (AMD EPYC).", "Together these used 1.7 vCPU-hours."]}}